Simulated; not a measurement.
{"formula": "Rb2HgPdF6", "space_group": "Fm-3m", "property": "relaxed structure and formation energy", "method": {"name": "r²SCAN", "program": "dft", "known_error": "On oxides and halides in our tests, it missed measured formation enthalpies by 0.07 eV per atom and volumes by 1% on average. Its competing phases and elements may have used any of our builds. Put on one zero, their energies agreed within 0.13 meV per atom in nine of ten, but about one magnetic run in fifty ended in another state."}, "notes": ["A learned potential took the relaxation's first steps, and DFT finished it. No distortion of lower symmetry was looked for, except any that an order of spins or orbitals brings, so the crystal may be unstable against one.", "The values with spin–orbit coupling rest on a further run, with no atom moved and the spins started along c. All the others leave it out.", "The hull is built from a list of measured and predicted phases of these elements, in the same method. Most of those were relaxed by a learned potential and then loosely by DFT, which in a few left the potential's cell as it was.", "In our tests the cohesive energies of 22 transition metals missed by 0.4 eV per atom on average, and a compound carries its elements' errors in proportion.", "The formation energy is relative to bcc Rb, solid Hg, fcc Pd (ferromagnetic in r²SCAN, unlike the real metal; the moments lower that metal by about 10 meV per Pd atom) and F₂ molecules.", "Our list of phases has no other structure of this formula, so none was compared.", "The relaxed crystal is itself among the listed phases, one from the Materials Project.", "Its gap is called direct or indirect in the zone of the magnetic cell, which is twice as large as the crystal's primitive cell and folds its bands.", "r²SCAN can choose the wrong magnetic order, or give one to a crystal that really has none."], "caution": "Some of these results are doubtful; see the notes after them.", "values": {"formation_energy_eV_per_atom": -2.14, "energy_above_hull_meV_per_atom": 18, "cohesive_energy_eV_per_atom": 3.27, "band_gap_eV": 0.87, "gap_is_direct": false, "least_direct_gap_eV": 1.17, "density_g_per_cm3": 5.68, "volume_Å3_per_atom": 17.32, "magnetic_order": "antiferromagnetic", "kind_of_order_is_decided_in_this_method": true, "net_moment_μB_per_formula_unit": 0.0, "formation_energy_with_spin_orbit_eV_per_atom": -2.135, "band_gap_with_spin_orbit_eV": 0.83, "dimensions_of_bonding": 3, "is_polar": false, "nearest_neighbours_Å": {"Pd–F": 2.15, "Hg–F": 2.27, "Rb–F": 3.13}, "neighbours": {"Rb": "12 F at 3.13 Å [RbF₁₂ cuboctahedron]", "Hg": "6 F at 2.27 Å [HgF₆ octahedron]", "Pd": "6 F at 2.15 Å [PdF₆ octahedron]", "F": "1 Pd at 2.15 Å, 1 Hg at 2.27 Å (Pd–F–Hg 180°) and 4 Rb at 3.13 Å"}, "shortest_distances_of_other_pairs_Å": {"Rb–Hg": 3.83, "Rb–Pd": 3.83}, "lowest_mixture_of_other_formulas": [{"formula": "RbHgF3", "space_group": "Pnma", "share_of_atoms": 0.5, "formation_energy_eV_per_atom": -2.174, "structure_is_by_analogy": true}, {"formula": "RbPdF3", "space_group": "Pm-3m", "share_of_atoms": 0.5, "formation_energy_eV_per_atom": -2.143, "structure_is_from": "the Materials Project"}], "energy_above_that_mixture_meV_per_atom": 18}, "structure": {"cell": {"a": 8.848}, "sites": [["Rb", "8c", 0.25, 0.25, 0.25], ["Hg", "4a", 0, 0, 0], ["Pd", "4b", 0.5, 0.5, 0.5], ["F", "24e", 0.257, 0, 0]], "relaxed_in": "r²SCAN", "before_relaxation": {"source": "a calculated one from the Materials Project", "space_group": "Fm-3m", "cell": {"a": 9.012}, "sites": [["Rb", "8c", 0.25, 0.25, 0.25], ["Hg", "4a", 0, 0, 0], ["Pd", "4b", 0.5, 0.5, 0.5], ["F", "24e", 0.2574, 0, 0]]}}, "notes_on_the_results": {"notes": ["Through its 6 F, Hg shares corners with 6 Pd. Through its 6 F, Pd shares corners with 6 Hg. That count leaves out Rb.", "The RbHgF₃ in the mixture lies 11 meV per atom below a measured form, which is in space group Pm-3m (COD 1527534).", "In its magnetic order, a distortion strains the crystal by up to 0.4%, which is averaged out in the structure that is given.", "Without a U, the gap in r²SCAN of a compound with moments on an open d shell can be several times too narrow."]}, "run_times": {"relaxation_and_ground_state": ["The learned potential PET-MAD, first guess at the structure, which DFT may not use (10 atoms): 10 s on 4 vCPUs (Intel Xeon).", "r²SCAN single point, 8 runs: from 8 s (10 atoms, 5×5×5 k-mesh, light settings) to 29 s (20 atoms, 64 k-points, spin-polarised, light settings) on 4 vCPUs (Intel Xeon), summing to 2.3 min.", "r²SCAN single point (20 atoms, 108 k-points, spin-polarised): 12 s on 16 vCPUs (Intel Xeon).", "r²SCAN relaxation (10 atoms, 5×5×5 k-mesh, spin-polarised, 6 steps): 29 s on 4 vCPUs (Intel Xeon).", "r²SCAN relaxation (20 atoms, 64 k-points, spin-polarised, 5 steps): 25 s on 16 vCPUs (Intel Xeon).", "r²SCAN single point with band energies, 3 runs (20 atoms, spin-polarised): from 13 s (108 k-points, bands at 19 k-points) to 35 s (108 k-points, bands at 63 k-points) on 16 vCPUs, summing to 61 s.", "r²SCAN+SOC single point with band energies (20 atoms, 36 k-points, bands at 11 k-points): 22 s on 16 vCPUs (Intel Xeon).", "Together these used 44 vCPU-minutes."]}}